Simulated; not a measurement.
{"series": "dissociative adsorption, as the crystal changes (reaction: H₂S(g) → SH* + H*; face: (110); cover of the other sites: H; site: two bonded surface atoms)", "what_changes": "the crystal", "about": "These values are gathered from the members' own records, and the series may have further members that aren't given here. A pair of members is compared in the methods that have both. The methods disagree on it if two put it in opposite orders, each by more than any stated margin, and it's otherwise too close to tell if one is within that margin. Signs are counted likewise. A percentage is null where the mean size is within the margin. Agreement between methods doesn't show that they're right.", "quantities": [{"quantity": "the barrier from the lowest earlier minimum on the surface to the saddle, in eV", "methods_and_checks": ["Plane-wave PAW DFT on slabs in the DFT code, with no zero-point terms. A learned potential proposed the structures, r²SCAN+rVV10 converged them, and any other method is a single point on those. This sort of step missed our check against measurements. Against 3 measured activation energies of hydrides' and HCl's sticking on Si(001) and Ge(001), with zero-point terms added and the lowest of our mechanisms for each, r²SCAN+rVV10 was off by 0.33 eV on average (98% of their mean size), and too low in each. On the same structures the error was 0.26 eV (77%) in HSE06-D3(BJ), 0.21 eV (62%) in rev-vdW-DF2, 0.19 eV (57%) in RPBE. An apparent activation energy of sticking is only a rough measure of the saddle's energy from the gas. RPBE has no dispersion term, so can put a state that dispersion binds, as it does a large adsorbed molecule, far too high. The methods' agreement is therefore also counted without it. A value “on a cluster” is a hybrid's on the slab, corrected to the named method on a cluster that is cut from it, and so isn't independent of that hybrid's."], "members": [{"member": "Ge, at two bonded surface atoms (bare Ge and bare Ge)", "r²SCAN+rVV10": 0.4, "CCSD(T) on a cluster": 0.6, "HSE06-D3(BJ)": 0.51, "rev-vdW-DF2": 0.51, "RPBE": 0.47, "ωB97M-V on a cluster": 0.72}, {"member": "Si, at two bonded surface atoms (bare Si and bare Si)", "r²SCAN+rVV10": 0.15, "CCSD(T) on a cluster": 0.29, "HSE06-D3(BJ)": 0.2, "rev-vdW-DF2": 0.17, "RPBE": 0.13, "ωB97M-V on a cluster": 0.34}], "agreement": {"margin": 0.03, "all methods but CCSD(T) on a cluster and RPBE and ωB97M-V on a cluster": {"on_each_member's_sign": {"agree": 2, "disagree": 0}, "on_each_pair's_order": {"agree": 1, "disagree": 0}}, "all methods": {"on_each_member's_sign": {"agree": 2, "disagree": 0}, "on_each_pair's_order": {"agree": 1, "disagree": 0}}, "HSE06-D3(BJ) against r²SCAN+rVV10": {"on_each_member's_sign": {"agree": 2, "disagree": 0}, "on_each_pair's_order": {"agree": 1, "disagree": 0}, "mean_difference": 0.08, "mean_absolute_difference_as_percent_of_the_mean_size": 29.1, "mean_absolute_difference_in_changes_between_members_as_percent_of_their_mean_size": 24.0}, "rev-vdW-DF2 against r²SCAN+rVV10": {"on_each_member's_sign": {"agree": 2, "disagree": 0}, "on_each_pair's_order": {"agree": 1, "disagree": 0}, "mean_difference": 0.065, "mean_absolute_difference_as_percent_of_the_mean_size": 23.6, "mean_absolute_difference_in_changes_between_members_as_percent_of_their_mean_size": 36.0}, "CCSD(T) on a cluster against r²SCAN+rVV10": {"on_each_member's_sign": {"agree": 2, "disagree": 0}, "on_each_pair's_order": {"agree": 1, "disagree": 0}, "mean_difference": 0.17, "mean_absolute_difference_as_percent_of_the_mean_size": 61.8, "mean_absolute_difference_in_changes_between_members_as_percent_of_their_mean_size": 24.0}, "RPBE against r²SCAN+rVV10": {"on_each_member's_sign": {"agree": 2, "disagree": 0}, "on_each_pair's_order": {"agree": 1, "disagree": 0}, "mean_difference": 0.025, "mean_absolute_difference_as_percent_of_the_mean_size": 16.4, "mean_absolute_difference_in_changes_between_members_as_percent_of_their_mean_size": 36.0}, "ωB97M-V on a cluster against r²SCAN+rVV10": {"on_each_member's_sign": {"agree": 2, "disagree": 0}, "on_each_pair's_order": {"agree": 1, "disagree": 0}, "mean_difference": 0.255, "mean_absolute_difference_as_percent_of_the_mean_size": 92.7, "mean_absolute_difference_in_changes_between_members_as_percent_of_their_mean_size": 52.0}}}, {"quantity": "the largest rise on the whole way from the reactants to the products, any desorption included, in eV", "methods_and_checks": ["Plane-wave PAW DFT on slabs in the DFT code, with no zero-point terms. A learned potential proposed the structures, r²SCAN+rVV10 converged them, and any other method is a single point on those. This sort of step missed our check against measurements. Against 3 measured activation energies of hydrides' and HCl's sticking on Si(001) and Ge(001), with zero-point terms added and the lowest of our mechanisms for each, r²SCAN+rVV10 was off by 0.33 eV on average (98% of their mean size), and too low in each. On the same structures the error was 0.26 eV (77%) in HSE06-D3(BJ), 0.21 eV (62%) in rev-vdW-DF2, 0.19 eV (57%) in RPBE. An apparent activation energy of sticking is only a rough measure of the saddle's energy from the gas. RPBE has no dispersion term, so can put a state that dispersion binds, as it does a large adsorbed molecule, far too high. The methods' agreement is therefore also counted without it. A value “on a cluster” is a hybrid's on the slab, corrected to the named method on a cluster that is cut from it, and so isn't independent of that hybrid's."], "members": [{"member": "Ge, at two bonded surface atoms (bare Ge and bare Ge)", "r²SCAN+rVV10": 0.4, "CCSD(T) on a cluster": 0.6, "HSE06-D3(BJ)": 0.51, "rev-vdW-DF2": 0.51, "RPBE": 0.47, "ωB97M-V on a cluster": 0.72}, {"member": "Si, at two bonded surface atoms (bare Si and bare Si)", "r²SCAN+rVV10": 0.15, "CCSD(T) on a cluster": 0.29, "HSE06-D3(BJ)": 0.2, "rev-vdW-DF2": 0.17, "RPBE": 0.13, "ωB97M-V on a cluster": 0.34}], "agreement": {"margin": 0.03, "all methods but CCSD(T) on a cluster and RPBE and ωB97M-V on a cluster": {"on_each_member's_sign": {"agree": 2, "disagree": 0}, "on_each_pair's_order": {"agree": 1, "disagree": 0}}, "all methods": {"on_each_member's_sign": {"agree": 2, "disagree": 0}, "on_each_pair's_order": {"agree": 1, "disagree": 0}}, "HSE06-D3(BJ) against r²SCAN+rVV10": {"on_each_member's_sign": {"agree": 2, "disagree": 0}, "on_each_pair's_order": {"agree": 1, "disagree": 0}, "mean_difference": 0.08, "mean_absolute_difference_as_percent_of_the_mean_size": 29.1, "mean_absolute_difference_in_changes_between_members_as_percent_of_their_mean_size": 24.0}, "rev-vdW-DF2 against r²SCAN+rVV10": {"on_each_member's_sign": {"agree": 2, "disagree": 0}, "on_each_pair's_order": {"agree": 1, "disagree": 0}, "mean_difference": 0.065, "mean_absolute_difference_as_percent_of_the_mean_size": 23.6, "mean_absolute_difference_in_changes_between_members_as_percent_of_their_mean_size": 36.0}, "CCSD(T) on a cluster against r²SCAN+rVV10": {"on_each_member's_sign": {"agree": 2, "disagree": 0}, "on_each_pair's_order": {"agree": 1, "disagree": 0}, "mean_difference": 0.17, "mean_absolute_difference_as_percent_of_the_mean_size": 61.8, "mean_absolute_difference_in_changes_between_members_as_percent_of_their_mean_size": 24.0}, "RPBE against r²SCAN+rVV10": {"on_each_member's_sign": {"agree": 2, "disagree": 0}, "on_each_pair's_order": {"agree": 1, "disagree": 0}, "mean_difference": 0.025, "mean_absolute_difference_as_percent_of_the_mean_size": 16.4, "mean_absolute_difference_in_changes_between_members_as_percent_of_their_mean_size": 36.0}, "ωB97M-V on a cluster against r²SCAN+rVV10": {"on_each_member's_sign": {"agree": 2, "disagree": 0}, "on_each_pair's_order": {"agree": 1, "disagree": 0}, "mean_difference": 0.255, "mean_absolute_difference_as_percent_of_the_mean_size": 92.7, "mean_absolute_difference_in_changes_between_members_as_percent_of_their_mean_size": 52.0}}}, {"quantity": "the saddle's energy from the gas, in eV", "methods_and_checks": ["Plane-wave PAW DFT on slabs in the DFT code, with no zero-point terms. A learned potential proposed the structures, r²SCAN+rVV10 converged them, and any other method is a single point on those. This sort of step missed our check against measurements. Against 3 measured activation energies of hydrides' and HCl's sticking on Si(001) and Ge(001), with zero-point terms added and the lowest of our mechanisms for each, r²SCAN+rVV10 was off by 0.33 eV on average (98% of their mean size), and too low in each. On the same structures the error was 0.26 eV (77%) in HSE06-D3(BJ), 0.21 eV (62%) in rev-vdW-DF2, 0.19 eV (57%) in RPBE. An apparent activation energy of sticking is only a rough measure of the saddle's energy from the gas. RPBE has no dispersion term, so can put a state that dispersion binds, as it does a large adsorbed molecule, far too high. The methods' agreement is therefore also counted without it. A value “on a cluster” is a hybrid's on the slab, corrected to the named method on a cluster that is cut from it, and so isn't independent of that hybrid's."], "members": [{"member": "Ge, at two bonded surface atoms (bare Ge and bare Ge)", "r²SCAN+rVV10": -0.32, "CCSD(T) on a cluster": -0.11, "HSE06-D3(BJ)": -0.3, "rev-vdW-DF2": -0.11, "RPBE": 0.37, "ωB97M-V on a cluster": -0.05}, {"member": "Si, at two bonded surface atoms (bare Si and bare Si)", "r²SCAN+rVV10": -0.72, "CCSD(T) on a cluster": -0.52, "HSE06-D3(BJ)": -0.77, "rev-vdW-DF2": -0.63, "RPBE": -0.15, "ωB97M-V on a cluster": -0.54}], "agreement": {"margin": 0.03, "all methods but CCSD(T) on a cluster and RPBE and ωB97M-V on a cluster": {"on_each_member's_sign": {"agree": 2, "disagree": 0}, "on_each_pair's_order": {"agree": 1, "disagree": 0}}, "all methods": {"on_each_member's_sign": {"agree": 1, "disagree": 1}, "on_each_pair's_order": {"agree": 1, "disagree": 0}}, "HSE06-D3(BJ) against r²SCAN+rVV10": {"on_each_member's_sign": {"agree": 2, "disagree": 0}, "on_each_pair's_order": {"agree": 1, "disagree": 0}, "mean_difference": -0.015, "mean_absolute_difference_as_percent_of_the_mean_size": 6.7, "mean_absolute_difference_in_changes_between_members_as_percent_of_their_mean_size": 17.5}, "rev-vdW-DF2 against r²SCAN+rVV10": {"on_each_member's_sign": {"agree": 2, "disagree": 0}, "on_each_pair's_order": {"agree": 1, "disagree": 0}, "mean_difference": 0.15, "mean_absolute_difference_as_percent_of_the_mean_size": 28.8, "mean_absolute_difference_in_changes_between_members_as_percent_of_their_mean_size": 30.0}, "CCSD(T) on a cluster against r²SCAN+rVV10": {"on_each_member's_sign": {"agree": 2, "disagree": 0}, "on_each_pair's_order": {"agree": 1, "disagree": 0}, "mean_difference": 0.205, "mean_absolute_difference_as_percent_of_the_mean_size": 39.4, "mean_absolute_difference_in_changes_between_members_as_percent_of_their_mean_size": 2.5}, "RPBE against r²SCAN+rVV10": {"on_each_member's_sign": {"agree": 1, "disagree": 1}, "on_each_pair's_order": {"agree": 1, "disagree": 0}, "mean_difference": 0.63, "mean_absolute_difference_as_percent_of_the_mean_size": 121.2, "mean_absolute_difference_in_changes_between_members_as_percent_of_their_mean_size": 30.0}, "ωB97M-V on a cluster against r²SCAN+rVV10": {"on_each_member's_sign": {"agree": 2, "disagree": 0}, "on_each_pair's_order": {"agree": 1, "disagree": 0}, "mean_difference": 0.225, "mean_absolute_difference_as_percent_of_the_mean_size": 43.3, "mean_absolute_difference_in_changes_between_members_as_percent_of_their_mean_size": 22.5}}}, {"quantity": "the adsorption energy, in eV", "methods_and_checks": ["Plane-wave PAW DFT on slabs in the DFT code, with no zero-point terms. A learned potential proposed the structures, r²SCAN+rVV10 converged them, and any other method is a single point on those. This sort of step missed our check against measurements. Against 3 measured activation energies of hydrides' and HCl's sticking on Si(001) and Ge(001), with zero-point terms added and the lowest of our mechanisms for each, r²SCAN+rVV10 was off by 0.33 eV on average (98% of their mean size), and too low in each. On the same structures the error was 0.26 eV (77%) in HSE06-D3(BJ), 0.21 eV (62%) in rev-vdW-DF2, 0.19 eV (57%) in RPBE. An apparent activation energy of sticking is only a rough measure of the saddle's energy from the gas. RPBE has no dispersion term, so can put a state that dispersion binds, as it does a large adsorbed molecule, far too high. The methods' agreement is therefore also counted without it. A value “on a cluster” is a hybrid's on the slab, corrected to the named method on a cluster that is cut from it, and so isn't independent of that hybrid's."], "members": [{"member": "Ge, at two bonded surface atoms (bare Ge and bare Ge)", "r²SCAN+rVV10": -0.72, "CCSD(T) on a cluster": -0.71, "HSE06-D3(BJ)": -0.81, "rev-vdW-DF2": -0.61, "RPBE": -0.11, "ωB97M-V on a cluster": -0.76}, {"member": "Si, at two bonded surface atoms (bare Si and bare Si)", "r²SCAN+rVV10": -0.87, "CCSD(T) on a cluster": -0.8, "HSE06-D3(BJ)": -0.96, "rev-vdW-DF2": -0.8, "RPBE": -0.27, "ωB97M-V on a cluster": -0.89}], "agreement": {"margin": 0.03, "all methods but CCSD(T) on a cluster and RPBE and ωB97M-V on a cluster": {"on_each_member's_sign": {"agree": 2, "disagree": 0}, "on_each_pair's_order": {"agree": 1, "disagree": 0}}, "all methods": {"on_each_member's_sign": {"agree": 2, "disagree": 0}, "on_each_pair's_order": {"agree": 1, "disagree": 0}}, "HSE06-D3(BJ) against r²SCAN+rVV10": {"on_each_member's_sign": {"agree": 2, "disagree": 0}, "on_each_pair's_order": {"agree": 1, "disagree": 0}, "mean_difference": -0.09, "mean_absolute_difference_as_percent_of_the_mean_size": 11.3, "mean_absolute_difference_in_changes_between_members_as_percent_of_their_mean_size": 0.0}, "rev-vdW-DF2 against r²SCAN+rVV10": {"on_each_member's_sign": {"agree": 2, "disagree": 0}, "on_each_pair's_order": {"agree": 1, "disagree": 0}, "mean_difference": 0.09, "mean_absolute_difference_as_percent_of_the_mean_size": 11.3, "mean_absolute_difference_in_changes_between_members_as_percent_of_their_mean_size": 26.7}, "CCSD(T) on a cluster against r²SCAN+rVV10": {"on_each_member's_sign": {"agree": 2, "disagree": 0}, "on_each_pair's_order": {"agree": 1, "disagree": 0}, "mean_difference": 0.04, "mean_absolute_difference_as_percent_of_the_mean_size": 5.0, "mean_absolute_difference_in_changes_between_members_as_percent_of_their_mean_size": 40.0}, "RPBE against r²SCAN+rVV10": {"on_each_member's_sign": {"agree": 2, "disagree": 0}, "on_each_pair's_order": {"agree": 1, "disagree": 0}, "mean_difference": 0.605, "mean_absolute_difference_as_percent_of_the_mean_size": 76.1, "mean_absolute_difference_in_changes_between_members_as_percent_of_their_mean_size": 6.7}, "ωB97M-V on a cluster against r²SCAN+rVV10": {"on_each_member's_sign": {"agree": 2, "disagree": 0}, "on_each_pair's_order": {"agree": 1, "disagree": 0}, "mean_difference": -0.03, "mean_absolute_difference_as_percent_of_the_mean_size": 3.8, "mean_absolute_difference_in_changes_between_members_as_percent_of_their_mean_size": 13.3}}}, {"quantity": "the reaction energy, in eV", "methods_and_checks": ["Plane-wave PAW DFT on slabs in the DFT code, with no zero-point terms. A learned potential proposed the structures, r²SCAN+rVV10 converged them, and any other method is a single point on those. This sort of step missed our check against measurements. Against 3 measured activation energies of hydrides' and HCl's sticking on Si(001) and Ge(001), with zero-point terms added and the lowest of our mechanisms for each, r²SCAN+rVV10 was off by 0.33 eV on average (98% of their mean size), and too low in each. On the same structures the error was 0.26 eV (77%) in HSE06-D3(BJ), 0.21 eV (62%) in rev-vdW-DF2, 0.19 eV (57%) in RPBE. An apparent activation energy of sticking is only a rough measure of the saddle's energy from the gas. RPBE has no dispersion term, so can put a state that dispersion binds, as it does a large adsorbed molecule, far too high. The methods' agreement is therefore also counted without it. A value “on a cluster” is a hybrid's on the slab, corrected to the named method on a cluster that is cut from it, and so isn't independent of that hybrid's."], "members": [{"member": "Ge, at two bonded surface atoms (bare Ge and bare Ge)", "r²SCAN+rVV10": -1.86, "CCSD(T) on a cluster": -1.91, "HSE06-D3(BJ)": -1.92, "rev-vdW-DF2": -1.45, "RPBE": -1.03, "ωB97M-V on a cluster": -1.93}, {"member": "Si, at two bonded surface atoms (bare Si and bare Si)", "r²SCAN+rVV10": -2.79, "CCSD(T) on a cluster": -2.77, "HSE06-D3(BJ)": -2.79, "rev-vdW-DF2": -2.54, "RPBE": -2.08, "ωB97M-V on a cluster": -2.81}], "agreement": {"margin": 0.03, "all methods but CCSD(T) on a cluster and RPBE and ωB97M-V on a cluster": {"on_each_member's_sign": {"agree": 2, "disagree": 0}, "on_each_pair's_order": {"agree": 1, "disagree": 0}}, "all methods": {"on_each_member's_sign": {"agree": 2, "disagree": 0}, "on_each_pair's_order": {"agree": 1, "disagree": 0}}, "HSE06-D3(BJ) against r²SCAN+rVV10": {"on_each_member's_sign": {"agree": 2, "disagree": 0}, "on_each_pair's_order": {"agree": 1, "disagree": 0}, "mean_difference": -0.03, "mean_absolute_difference_as_percent_of_the_mean_size": 1.3, "mean_absolute_difference_in_changes_between_members_as_percent_of_their_mean_size": 6.5}, "rev-vdW-DF2 against r²SCAN+rVV10": {"on_each_member's_sign": {"agree": 2, "disagree": 0}, "on_each_pair's_order": {"agree": 1, "disagree": 0}, "mean_difference": 0.33, "mean_absolute_difference_as_percent_of_the_mean_size": 14.2, "mean_absolute_difference_in_changes_between_members_as_percent_of_their_mean_size": 17.2}, "CCSD(T) on a cluster against r²SCAN+rVV10": {"on_each_member's_sign": {"agree": 2, "disagree": 0}, "on_each_pair's_order": {"agree": 1, "disagree": 0}, "mean_difference": -0.015, "mean_absolute_difference_as_percent_of_the_mean_size": 1.5, "mean_absolute_difference_in_changes_between_members_as_percent_of_their_mean_size": 7.5}, "RPBE against r²SCAN+rVV10": {"on_each_member's_sign": {"agree": 2, "disagree": 0}, "on_each_pair's_order": {"agree": 1, "disagree": 0}, "mean_difference": 0.77, "mean_absolute_difference_as_percent_of_the_mean_size": 33.1, "mean_absolute_difference_in_changes_between_members_as_percent_of_their_mean_size": 12.9}, "ωB97M-V on a cluster against r²SCAN+rVV10": {"on_each_member's_sign": {"agree": 2, "disagree": 0}, "on_each_pair's_order": {"agree": 1, "disagree": 0}, "mean_difference": -0.045, "mean_absolute_difference_as_percent_of_the_mean_size": 1.9, "mean_absolute_difference_in_changes_between_members_as_percent_of_their_mean_size": 5.4}}}]}